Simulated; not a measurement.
{"formula": "Sc5Ag4Si6", "space_group": "Immm", "property": "Bader charges", "method": {"name": "r²SCAN, with Bader's analysis of the density", "program": "our DFT code", "known_error": "In our tests on over 100 crystals, our DFT code's and VASP's mean charges of an element differed by 0.01 e in the median, and by about 0.3 e at most, in perchlorates, where our DFT code's match a calculation with all the electrons."}, "notes": ["Sites are numbered by element in the order of the structure's list, and are given only where an element's atoms differ by 0.05 e or more.", "A Bader charge is not an oxidation state: in a salt it's usually smaller, and in an alloy it also counts how the atoms share the space.", "Our own script averages the atoms' charges, and gives any maximum of the density on a bond between two like atoms of a non-metal or metalloid to those atoms.", "Electrons between the atoms, as in an electride, count as an atom's unless the density has a maximum there."], "caution": "The crystal's structure or ground state is in some doubt; see the notes after the results.", "values": {"mean_charges_e": {"Sc": 1.54, "Ag": -0.63, "Si": -0.87}, "charges_of_unlike_sites_e": {"Si1": -1.04, "Si2": -0.78}, "mean_basin_volumes_Å3": {"Sc": 11.7, "Ag": 20.4, "Si": 20.7}}, "structure": {"cell": {"a": 4.041, "b": 9.765, "c": 13.379}, "sites": [["Sc", "2a", 0, 0, 0], ["Sc", "4h", 0, 0.1689, 0.5], ["Sc", "4i", 0, 0, 0.2692], ["Ag", "8l", 0, 0.2711, 0.1701], ["Si", "4j", 0.5, 0, 0.4133], ["Si", "8l", 0, 0.3817, 0.3623]], "relaxed_in": "r²SCAN", "starting_structure": "a calculated one, made by putting other elements into a structure from the Materials Project or the Crystallography Open Database and relaxing it with the learned potential PET-OMat"}, "ground_state": {"method": "r²SCAN", "program": "our DFT code", "energy_above_hull_meV_per_atom": 58, "magnetic_order": "ferromagnetic", "kind_of_order_is_decided_in_this_method": false}, "notes_on_the_results": {"notes": ["The remaining notes are on the crystal's structure and ground state.", "The magnetic order is undecided, since the lowest states are too close to rank with confidence. DFT often gives a metal weak moments that the real one lacks, so this one's may not be real."]}, "run_times": {"this_property": ["Our DFT code, r²SCAN single point with Bader charges (15 atoms, 375 k-points, spin-polarised): 61 s on 16 vCPUs (AMD EPYC)."]}}